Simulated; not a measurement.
{"formula": "CsRbCl6", "space_group": "P2/m", "property": "electric field gradients and quadrupole couplings", "method": {"name": "r²SCAN+rVV10", "program": "dft", "known_error": "In our tests on 74 crystals, 83 quadrupole couplings of various elements lay typically 10% from the measured ones, and within 25% four times in five, though small ones can be far off."}, "notes": ["The gradients are for atoms at rest. Vzz is the tensor's principal value of largest size. A coupling is the size of eQVzz/h, for the isotope's tabulated quadrupole moment Q (Stone, IAEA, INDC(NDS)-0833, 2021). A site's number counts its element's sites in the structure's order.", "The remaining notes are on the crystal's structure and ground state.", "DFT overbinds the Cl₃⁻ ion. In our test of the free ion, Cl⁻ and Cl₂ bind by 1.07 eV in CCSD(T), but by 1.50 in r²SCAN and 1.29 in HSE06. So a crystal that holds it can seem more stable than it is, by about that difference for each ion. In our tests on three salts of Br₃⁻ and I₃⁻, which are measured from the solid halogens, r²SCAN and HSE06 differed by under 0.1 eV, against 0.6 to 0.7 for those of F₃⁻.", "The gap of a halide in r²SCAN+rVV10 is typically 25 to 35% too narrow, by our tests."], "values": {"sites": {"Cs": {"Vzz_1e21_V_per_m2": 4.77, "asymmetry": 0.02, "isotope": "133Cs", "quadrupole_coupling_size_MHz": 0.396, "highest_NQR_line_MHz": 0.085}, "Rb": {"Vzz_1e21_V_per_m2": 2.74, "asymmetry": 0.06, "isotope": "87Rb", "quadrupole_coupling_size_MHz": 8.86, "highest_NQR_line_MHz": 4.43}, "Cl1": {"Vzz_1e21_V_per_m2": 57.3, "asymmetry": 0.0, "Vzz_axis": "towards a neighbouring Cl", "isotope": "35Cl", "quadrupole_coupling_size_MHz": 113, "highest_NQR_line_MHz": 56.6}, "Cl2": {"Vzz_1e21_V_per_m2": 57.5, "asymmetry": 0.0, "Vzz_axis": "towards a neighbouring Cl", "isotope": "35Cl", "quadrupole_coupling_size_MHz": 114, "highest_NQR_line_MHz": 56.8}, "Cl3": {"Vzz_1e21_V_per_m2": 27.4, "asymmetry": 0.03, "Vzz_axis": "towards a neighbouring Cl", "isotope": "35Cl", "quadrupole_coupling_size_MHz": 54.2, "highest_NQR_line_MHz": 27.1}, "Cl4": {"Vzz_1e21_V_per_m2": 28.0, "asymmetry": 0.04, "Vzz_axis": "towards a neighbouring Cl", "isotope": "35Cl", "quadrupole_coupling_size_MHz": 55.4, "highest_NQR_line_MHz": 27.7}}}, "structure": {"cell": {"a": 5.106, "b": 5.981, "c": 7.897, "beta": 104.02}, "sites": [["Cs", "1a", 0, 0, 0], ["Rb", "1h", 0.5, 0.5, 0.5], ["Cl", "1c", 0, 0, 0.5], ["Cl", "1e", 0.5, 0.5, 0], ["Cl", "2m", 0.412, 0, 0.6973], ["Cl", "2n", 0.0995, 0.5, 0.7891]], "relaxed_in": "r²SCAN+rVV10", "starting_structure": "a calculated one from the Open Quantum Materials Database"}, "ground_state": {"method": "r²SCAN+rVV10", "program": "dft", "energy_above_hull_meV_per_atom": 10, "magnetic_order": "none"}, "notes_on_the_results": {"notes": ["By Löwdin's projections, Cl1's p orbital along the axis of Vzz holds 1.07 electrons, and the two across it 1.96 each on average; Cl2's p orbital along the axis of Vzz holds 1.06 electrons, and the two across it 1.95 each on average; Cl4's p orbital along the axis of Vzz holds 1.46 electrons, and the two across it 1.93 each on average. These counts move charge from anions to cations, so they compare only between sites with like neighbours, and to about 0.03 electron. In our tests such counts followed large changes of a gradient, but not always those of about 10%.", "The remaining notes are on the crystal's structure and ground state.", "The crystal's relaxation began in space group P-1 with 8 atoms in the primitive cell, and ended within 0.03 Å of the higher symmetry of space group P2/m."]}, "run_times": {"this_property": ["r²SCAN+rVV10 single point with electric field gradients (8 atoms, 192 k-points): 4 s on 16 vCPUs (AMD EPYC).", "r²SCAN+rVV10 single point (8 atoms, 192 k-points): 16 s on 16 vCPUs (Intel Xeon).", "Together these used 5.3 vCPU-minutes."]}}